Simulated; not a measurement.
{"formula": "FePd4Au3", "space_group": "P4/mmm", "property": "electric field gradients and quadrupole couplings", "method": {"name": "r²SCAN", "program": "our DFT code", "known_error": "These runs use our DFT code's usual PAW data, as the ground state did."}, "notes": ["The gradients are for atoms at rest. Vzz is the tensor's principal value of largest size. A coupling is the size of eQVzz/h, for the isotope's tabulated quadrupole moment Q (Stone, IAEA, INDC(NDS)-0833, 2021). A site's number counts its element's sites in the structure's order.", "Spin–orbit coupling is left out, which can move the gradients at and beside Au. In our tests it moved some heavy elements' by next to nothing, and Bi's in Bi₂Se₃ by over half.", "The gradients are those of the magnetic state, whose order, uneven filling of the orbitals or slight distortion can give a site a gradient or an asymmetry that the structure's symmetry forbids. Where it makes a site's atoms differ, the largest is given. An NQR line leaves out the hyperfine field of that order, which would split it.", "The remaining notes are on the crystal's structure and ground state.", "r²SCAN puts the magnetic metals Cr, Fe and Co too low in energy beside many of their compounds, so one that has been made can seem unstable, most of all where that element is among its competing phases.", "r²SCAN can give a metal moments that are too large, or that the real one lacks, and can choose the wrong order."], "caution": "Some of these results are doubtful; see the notes after them.", "values": {"sites": {"Fe": {"Vzz_1e21_V_per_m2": 0.67, "asymmetry": 0.0}, "Pd1": {"Vzz_1e21_V_per_m2": -0.04, "asymmetry": 0.0, "isotope": "105Pd", "quadrupole_coupling_size_MHz": 0.644, "highest_NQR_line_MHz": 0.193}, "Pd2": {"Vzz_1e21_V_per_m2": -0.88, "asymmetry": 0.0, "isotope": "105Pd", "quadrupole_coupling_size_MHz": 14.1, "highest_NQR_line_MHz": 4.23}, "Au1": {"Vzz_1e21_V_per_m2": -1.45, "asymmetry": 0.0, "Vzz_axis": "along c", "isotope": "197Au", "quadrupole_coupling_size_MHz": 19.2, "highest_NQR_line_MHz": 9.62}, "Au2": {"Vzz_1e21_V_per_m2": 1.31, "asymmetry": 0.0, "Vzz_axis": "along c", "isotope": "197Au", "quadrupole_coupling_size_MHz": 17.4, "highest_NQR_line_MHz": 8.68}}}, "structure": {"cell": {"a": 2.888, "c": 14.994}, "sites": [["Fe", "1a", 0, 0, 0], ["Pd", "2h", 0.5, 0.5, 0.1066], ["Pd", "2h", 0.5, 0.5, 0.3701], ["Au", "1b", 0, 0, 0.5], ["Au", "2g", 0, 0, 0.2409]], "relaxed_in": "r²SCAN", "starting_structure": "a calculated one from the Alexandria database"}, "ground_state": {"method": "r²SCAN", "program": "our DFT code", "energy_above_hull_meV_per_atom": 10, "magnetic_order": "ferromagnetic", "kind_of_order_is_decided_in_this_method": false}, "notes_on_the_results": {"notes": ["By Löwdin's projections in our DFT code, Au1's d orbitals hold 9.73 electrons, and dxy + dx²−y² − (dxz + dyz)/2 − dz² is −0.01, with z along the axis of Vzz; Au2's d orbitals hold 9.74 electrons, and dxy + dx²−y² − (dxz + dyz)/2 − dz² is 0.00, with z along the axis of Vzz. These counts move charge from anions to cations, so they compare only between sites with like neighbours, and to about 0.03 electron. A positive imbalance makes Vzz more positive, but uneven p orbitals, which aren't counted, often outweigh it.", "The gradient at Pd1 and Pd2 is what is left of large parts that cancel. In our repeats of gradients over 0.3 × 10²¹ V/m² that passed our other checks, our DFT code's and VASP's sizes differed by over a quarter at 3 of 36 sites of Pd.", "The gradient at Au1 and Au2 is less sure than the known error says. Those of linear gold(I) were 11 to 38% too small, and those of square-planar gold(III) up to 1.9 mm/s off, most of all where the measured one is near zero.", "At Fe, Pd1 and Pd2, a coarser mesh of k-points may change the gradient by up to a quarter, or by 0.04 × 10²¹ V/m² where it is small.", "The remaining notes are on the crystal's structure and ground state.", "The crystal lies 10 meV per atom above another structure of this formula, one built by analogy with a form of FePd₄Cu₃, in space group P4/mmm too but with its atoms arranged differently.", "The magnetic order is undecided, since the lowest states are too close to rank with confidence."]}, "run_times": {"this_property": ["Our DFT code, r²SCAN single point with electric field gradients (8 atoms, 3,136 k-points, spin-polarised): 35 s on 16 vCPUs (AMD EPYC).", "Our DFT code, r²SCAN single point with electric field gradients on a coarser k-mesh as a check (8 atoms, 1,452 k-points, spin-polarised): 3.5 min on 4 vCPUs (Intel Xeon).", "Our DFT code, r²SCAN single point (8 atoms, 676 k-points, spin-polarised): 65 s on 4 vCPUs (AMD EPYC).", "Together these used 28 vCPU-minutes."]}}